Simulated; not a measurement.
{"formula": "ScSnF5", "space_group": "Immm", "property": "lattice thermal conductivity", "of": {"temperature_K": 300}, "method": {"name": "harmonic phonons by finite displacements in r²SCAN", "program": "Our DFT code for the forces and phonopy 4.13 for the interpolation, with our own scripts for the force constants and sums", "known_error": "In our tests of r²SCAN, 11 of 136 crystals with a measured structure had an imaginary mode, and in 7 crystals whose lowest mode was at 20i to 73i cm⁻¹, VASP's lay within 9 cm⁻¹ of it."}, "notes": ["Wavevectors q are in the reciprocal axes of the conventional cell.", "The values leave out spin–orbit coupling.", "The remaining notes are on the crystal's structure and ground state.", "The gap of a halide in r²SCAN is typically 25 to 35% too narrow, by our tests."], "caution": "Some of these results are doubtful; see the notes after them.", "values": {"conductivity_W_per_m_K": null}, "structure": {"cell": {"a": 4.061, "b": 6.951, "c": 8.573}, "sites": [["Sc", "2a", 0, 0, 0], ["Sn", "2c", 0.5, 0.5, 0], ["F", "2b", 0, 0.5, 0.5], ["F", "4g", 0, 0.2931, 0], ["F", "4i", 0, 0, 0.232]], "relaxed_in": "r²SCAN", "starting_structure": "a calculated one from the Alexandria database"}, "ground_state": {"method": "r²SCAN", "program": "our DFT code", "energy_above_hull_meV_per_atom": 91, "magnetic_order": "none"}, "notes_on_the_results": {"notes": ["No conductivity was calculated, since the Boltzmann equation needs every phonon to be real.", "There are imaginary modes at 12 of the 12 wavevectors that were calculated. The lowest calculated mode is 151i cm⁻¹ at q = (1/2, 0, 0). It has 100% of its kinetic energy on F. F moves furthest. So the crystal would distort at 0 K, unless zero-point motion prevents it. Heat can make such a structure stable, which harmonic phonons can't show."]}, "run_times": {"this_property": ["Our DFT code, r²SCAN single point, 11 runs (7 atoms, 192 k-points): 8 to 25 s each on 4 vCPUs (Intel Xeon), summing to 3.8 min.", "Our DFT code, r²SCAN single point, 68 runs: from 5 s (14 atoms, 96 k-points) to 42 s (28 atoms, 48 k-points) on 16 vCPUs, summing to 21 min.", "Our DFT code, r²SCAN DFPT permittivity and Born charges with their ground state (7 atoms, 80 k-points, further k-points of its own for the field's response): 13 s on 4 vCPUs (Intel Xeon).", "phonopy, phonon spectrum and thermal properties from given force constants (7 atoms): 2 s on 4 vCPUs (AMD EPYC).", "phonopy, phonon density of states from given force constants (7 atoms): 2 s on 4 vCPUs (AMD EPYC).", "Together these used 5.9 vCPU-hours."]}}